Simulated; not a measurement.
{"molecule": "ZrF4(NCMe)", "what": "How (acetonitrile)tetrafluorozirconium ionises, takes up an electron and breaks into ions, in the gas", "formula": "C2H3F4NZr", "ligands": {"NCMe": "acetonitrile"}, "about": "Each species is calculated as one molecule in vacuum, in its lowest form found. Molecules are chosen to fill series, and some have never been made.", "series": ["The ions of MF4(NCMe), in the gas", "The ions of Zr(NCMe)X4, in the gas", "The ions of ZrF4L (L neutral), in the gas", "Ions by the loss of F from MF4(NCMe), in the gas", "Ions by the loss of X from Zr(NCMe)X4, in the gas", "Ions by the loss of F from ZrF4L (L neutral), in the gas", "Ions by the loss of NCMe from MF4(NCMe), in the gas", "Ions by the loss of NCMe from Zr(NCMe)X4, in the gas", "Ions by the loss of L from ZrF4L (L neutral), in the gas"], "method": {"program": "PySCF 2.15.1, with density fitting. Our own code converges most of its orbitals, by direct minimisation, moves the atoms, and does some of its sums in a faster order.", "structures": "Relaxed in ωB97X-D3(BJ) and def2-TZVP (def2-SVP on C and H past 12 atoms), with core potentials beyond Kr, and with diffuse s and p functions for an anion. Differences of its forces gave the harmonic vibrations. Hirshfeld's charges and spins rest on spherical, spin-restricted Hartree–Fock atoms in their ground configurations, with fractional fillings.", "search": "A neutral's shapes, conformers and spins were searched with the learned potential OrbMol-v2, and then with DFT. Each ion was relaxed in its likely spins, first in def2-SVP, from the neutral's structure, from forms that the potential proposed and, with up to 8 atoms, from stretched and bent ones. It's the lowest form that any start reached, even if its bonds changed. Other isomers weren't searched for, and may lie lower. Anions were also given a start with an acetonitrile bound side-on. ZrF3(NCMe)⁻ also started with the acetonitrile split into CH3 and CN. For ZrF3(NCMe) the neutral was also given a start with its acetonitrile side-on, and the ions started from an earlier search's forms too. DFT then also relaxed ZrF3(NCMe)⁻ from the potential's forms with an acetonitrile split into CH3 and CN on the metal. Whatever its spin, such a further form is given only if, with the shared terms, it's over 0.05 eV below the first in ωB97M-V, and below it in another functional too.", "energies": "Differences of single points on those structures, with all electrons and scalar relativity (X2C), in x2c-TZVPPall with diffuse s, p and d functions (on H, x2c-TZVPall with a diffuse s). Each electronic state is the lowest found in ωB97X-D3(BJ), and the other methods start from it. Open shells are unrestricted, and so is a singlet where that was found to lower it. The main method is ωB97M-V, whose VV10 term is added after convergence, and B2GP-PLYP is a double hybrid. Each species has the spin that is lowest in ωB97M-V, unless all three other functionals put another lower. PBE0, and r²SCAN more so, tend to spread a hole or an extra electron too widely, which makes such ions too stable. An anion counts only if it holds its electron, in ωB97M-V and at its own structure, since the energy of one that doesn't depends on the basis.", "CCSD(T)": "On BHandHLYP's determinant of the same state, in x2c-QZVPPall with diffuse s to f functions (on H, x2c-TZVPPall with diffuse s and p). The empty orbitals are cut to the natural ones with fillings over about 10⁻⁴, and MP2 adds the rest. The valence is correlated, with the outer core of groups 1 to 12 and the filled d shell of groups 13 and 14. It isn't extrapolated to a complete basis.", "shared_terms": "Every method's value includes the same spin–orbit shift, from two-component X2C with Boettger's screening, in a split-valence basis, with 30% exact and 70% non-collinear Slater exchange, whose spin part is scaled where a transition metal's spin would otherwise change. In tests that scaling itself lowered a state by up to 0.14 eV (2% of an ionisation energy), and which states had it isn't recorded. The shift can also miss much of a degenerate level's lowering, which matters most in small radicals of heavy metals. Adiabatic values and thresholds are for 0 K, with the same unscaled zero-point energies. Vertical ones have none. An affinity is positive where the anion lies below the neutral.", "neutrals_whose_search_was_refined_in_PBE0-D3(BJ)_in_dft": ["ZrF4(NCMe)", "ZrF4", "MeCN"]}, "checks_against_measurements": ["On 24 measured vertical ionisation energies of transition metals' compounds (d⁰ and d¹⁰ halides and oxides, metallocenes and two carbonyls), ωB97M-V is off by a mean of 0.22 eV (2.3%), which passes the limit of 5% that was set beforehand, as do its trends. It had no case like this one, so this counts as unchecked.", "On 23 measured adiabatic ionisation energies of transition metals' compounds (small oxides, carbonyls, Cp compounds and three monofluorides), ωB97M-V is off by a mean of 0.22 eV (2.9%), which passes the limit of 5% that was set beforehand, as do its trends. It had no case like this one, so this counts as unchecked.", "On 36 measured adiabatic electron affinities of transition metals' compounds (mostly oxides and carbonyls, with only two halides), ωB97M-V is off by a mean of 0.20 eV (9.8%), which passes the limit of 12% that was set beforehand, as do its trends. It had no case like this one, so this counts as unchecked.", "On 14 measured vertical detachment energies (two thirds of them of metal halides' closed-shell anions), ωB97M-V is off by a mean of 0.13 eV (2.7%), but that is too few to judge. It gave no value for 1 more. Its mean signed error is -2.0%, and its largest is 0.22 eV. Its differences between related molecules are 17% off, and 5 of the 5 that are clearly not zero have the right sign. The other methods' mean errors are PBE0-D3(BJ) 11.1% on 14, r²SCAN-D4 15.0% on 14, B2GP-PLYP-D3(BJ) 5.4% on 14, CCSD(T) 1.2% on 14.", "On 16 measured thresholds of dissociative ionisation (of halomethanes, three hydrides and three carbonyls), ωB97M-V is off by a mean of 0.25 eV (2.1%), which passes the limit of 3% that was set beforehand, as do its trends. It had no case like this one, so this counts as unchecked.", "Vertical affinities and the other thresholds have no check of their own."], "check_of_the_search": "120 of these molecules, of up to 25 atoms, were drawn at random and calculated again from other starts, with twice the search. Of 63 main-group ones, 59 kept their ionisation energies and adiabatic affinity within 0.05 eV (about 0.5% of an ionisation energy), and in 1 a value changed by over 0.2 eV or only one search found the ion. Of 57 with a transition metal, 54 kept their ionisation energies and adiabatic affinity within 0.05 eV (about 0.5% of an ionisation energy), and in none a value changed by over 0.2 eV or only one search found the ion.", "check_in_a_second_code": "Psi4 1.11 repeated ωB97M-V's single points for 56 small molecules drawn at random, from its own first guess and with no search for the electronic state. Of 99 adiabatic ionisation energies and affinities, 88 agree within 0.02 eV (about 0.2% of an ionisation energy, or 1% of an affinity), and 9 differ by over 0.1 eV. In 8 of those Psi4's total energies are the higher, as they would be if it stopped in a higher state. The median difference is 0.3 meV. ", "doubts": ["Some of these results are doubtful; see the notes after them."], "ionisation": {"vertical_ionisation_energy": {"eV": {"ωB97M-V": 13.33, "PBE0-D3(BJ)": 12.63, "r²SCAN-D4": 11.99, "B2GP-PLYP-D3(BJ)": 13.49, "CCSD(T)": 13.77}, "agreement": "They agree on its sign, and span 1.78 eV (13% of ωB97M-V's).", "of_which_eV": {"spin–orbit": -0.01}}, "adiabatic_ionisation_energy": {"the_ion_is": "rearranged", "eV": {"ωB97M-V": 11.03, "PBE0-D3(BJ)": 10.68, "r²SCAN-D4": 10.68, "B2GP-PLYP-D3(BJ)": 11.22, "CCSD(T)": 11.29}, "agreement": "They agree on its sign, and span 0.61 eV (6% of ωB97M-V's).", "of_which_eV": {"zero-point": 0.02, "spin–orbit": 0.0}}, "the_ion's_relaxation_from_the_neutral's_structure_in_ωB97M-V_eV": -2.33, "the_orbital_that_is_emptied_in_ωB97M-V": {"percent_on": {"F 2p": 55, "N 2p": 22, "C 2p": 18}, "rms_radius_Å": 2.5, "without_that_electron_it_is_a": "doublet"}, "notes": ["ZrF4(NCMe)⁺ has 1 stretched or broken Zr–F bond (4.25 Å) and 1 new F–C contact at a bonding distance (1.30 Å).", "A spectrum is unlikely to show the adiabatic value, since that form is so unlike the neutral, and a barrier may lie between them.", "In the search's def2-SVP, the lowest form with the neutral's bonds is a doublet 0.9 eV higher, which may not be a minimum."]}, "attachment": {"adiabatic_electron_affinity": {"the_ion_is": "rearranged", "eV": {"ωB97M-V": 0.66, "PBE0-D3(BJ)": 0.78, "r²SCAN-D4": 0.85, "B2GP-PLYP-D3(BJ)": 0.62, "CCSD(T)": 0.64}, "agreement": "They agree on its sign, and span 0.23 eV (35% of ωB97M-V's).", "of_which_eV": {"zero-point": 0.06, "spin–orbit": 0.0}}, "anion's_vertical_detachment_energy": {"the_ion_is": "rearranged", "eV": {"ωB97M-V": 3.09, "PBE0-D3(BJ)": 3.21, "r²SCAN-D4": 3.11, "B2GP-PLYP-D3(BJ)": 3.0, "CCSD(T)": 2.97}, "agreement": "They agree on its sign, and span 0.24 eV (8% of ωB97M-V's).", "of_which_eV": {"spin–orbit": 0.0}}, "the_extra_electron's_orbital_in_the_relaxed_anion_in_ωB97M-V": {"percent_on": {"N 2p": 38, "C 2p": 24, "Zr 4d": 15, "C 2s": 6, "F 2p": 5, "beyond the free atoms' filled and partly filled shells": 7}, "rms_radius_Å": 1.8, "without_that_electron_it_is_a": "singlet"}, "notes": ["At the neutral's structure, ZrF4(NCMe)⁻ isn't bound in these calculations, so no vertical affinity is given.", "ZrF4(NCMe)⁻ has 1 new Zr–C contact at a bonding distance (2.39 Å).", "A spectrum is unlikely to show the adiabatic value, since that form is so unlike the neutral, and a barrier may lie between them.", "In the search's def2-SVP, the lowest form with the neutral's bonds is a doublet 0.1 eV higher, which may not be a minimum.", "With its dipole of 8.7 D in ωB97M-V, the neutral probably does hold an electron at its own structure, in a diffuse orbital, by up to a few tenths of an eV."]}, "breaking": {"a_threshold_is": "The least energy that an electron has to bring, for two parts at rest in their lowest forms. An ion can appear later than that, since no barrier or rate of breaking is calculated, and attachment happens only at the molecule's resonances, which aren't calculated either. A negative threshold means that the step gives out energy. To break a bond into neutrals or an ion pair, an electron usually has to excite the molecule first, which can take several eV more than the energy given. Only the breaks that are listed were calculated, and another, such as one within a ligand or the loss of H2 or HX, may need less.", "breaks": [{"parts": [{"species": "ZrF3(NCMe)", "name": "(acetonitrile)trifluorozirconium", "spins": {"ZrF3(NCMe)": "doublet", "ZrF3(NCMe)⁺": "singlet", "ZrF3(NCMe)⁻": "singlet"}, "in_ωB97M-V_eV": {"adiabatic ionisation energy": 5.9, "adiabatic electron affinity, to ZrF3(NCMe)⁻ (rearranged)": 2.99}, "notes": ["ZrF3(NCMe) has 1 further Zr–C contact at a bonding distance (2.33 Å).", "ZrF3(NCMe)⁻ has 1 stretched or broken C–C bond (3.92 Å) and 1 new Zr–C contact at a bonding distance (2.25 Å).", "In the search's def2-SVP, the lowest form with the neutral's bonds is a singlet 0.5 eV higher, which may not be a minimum."]}, {"species": "F", "name": "fluorine atom", "spins": {"F": "doublet", "F⁺": "triplet", "F⁻": "singlet"}, "in_ωB97M-V_eV": {"adiabatic ionisation energy": 17.43, "adiabatic electron affinity": 3.34}}], "thresholds": [{"bond dissociation energy at 0 K": "ZrF4(NCMe) → ZrF3(NCMe) + F", "eV": {"ωB97M-V": 6.37, "PBE0-D3(BJ)": 6.05, "r²SCAN-D4": 6.15, "B2GP-PLYP-D3(BJ)": 6.4, "CCSD(T)": 6.47}, "agreement": "They agree on its sign, and span 0.42 eV (7% of ωB97M-V's).", "of_which_eV": {"zero-point": -0.09, "spin–orbit": 0.0}}, {"dissociative ionisation": "e⁻ + ZrF4(NCMe) → ZrF3(NCMe)⁺ + F + 2 e⁻", "eV": {"ωB97M-V": 12.27, "PBE0-D3(BJ)": 12.1, "r²SCAN-D4": 12.23, "B2GP-PLYP-D3(BJ)": 12.29, "CCSD(T)": 12.39}, "agreement": "They agree on its sign, and span 0.29 eV (2% of ωB97M-V's).", "of_which_eV": {"zero-point": -0.05, "spin–orbit": 0.0}, "dissociation_energy_of_ZrF4(NCMe)⁺_into_these_in_ωB97M-V_eV": 1.25}, {"dissociative ionisation": "e⁻ + ZrF4(NCMe) → ZrF3(NCMe) + F⁺ + 2 e⁻", "eV": {"ωB97M-V": 23.8, "PBE0-D3(BJ)": 23.48, "r²SCAN-D4": 23.68, "B2GP-PLYP-D3(BJ)": 23.77, "CCSD(T)": 23.79}, "agreement": "They agree on its sign, and span 0.32 eV (1% of ωB97M-V's).", "of_which_eV": {"zero-point": -0.09, "spin–orbit": 0.0}, "dissociation_energy_of_ZrF4(NCMe)⁺_into_these_in_ωB97M-V_eV": 12.78}, {"dissociative attachment": "e⁻ + ZrF4(NCMe) → ZrF3(NCMe)⁻ (rearranged) + F", "eV": {"ωB97M-V": 3.38, "PBE0-D3(BJ)": 3.51, "r²SCAN-D4": 3.57, "B2GP-PLYP-D3(BJ)": 3.46, "CCSD(T)": 3.42}, "agreement": "They agree on its sign, and span 0.19 eV (6% of ωB97M-V's).", "of_which_eV": {"zero-point": -0.23, "spin–orbit": 0.0}, "dissociation_energy_of_ZrF4(NCMe)⁻_into_these_in_ωB97M-V_eV": 4.05}, {"dissociative attachment": "e⁻ + ZrF4(NCMe) → ZrF3(NCMe) + F⁻", "eV": {"ωB97M-V": 3.04, "PBE0-D3(BJ)": 2.83, "r²SCAN-D4": 2.87, "B2GP-PLYP-D3(BJ)": 3.05, "CCSD(T)": 3.12}, "agreement": "They agree on its sign, and span 0.29 eV (10% of ωB97M-V's).", "of_which_eV": {"zero-point": -0.09, "spin–orbit": 0.0}, "dissociation_energy_of_ZrF4(NCMe)⁻_into_these_in_ωB97M-V_eV": 3.7}, {"ion pair": "e⁻ + ZrF4(NCMe) → ZrF3(NCMe)⁺ + F⁻ + e⁻", "eV": {"ωB97M-V": 8.94, "PBE0-D3(BJ)": 8.88, "r²SCAN-D4": 8.94, "B2GP-PLYP-D3(BJ)": 8.93, "CCSD(T)": 9.04}, "agreement": "They agree on its sign, and span 0.16 eV (2% of ωB97M-V's).", "of_which_eV": {"zero-point": -0.05, "spin–orbit": 0.0}}]}, {"parts": [{"species": "ZrF4", "name": "zirconium tetrafluoride", "spins": {"ZrF4": "singlet", "ZrF4⁺": "doublet", "ZrF4⁻": "doublet"}, "in_ωB97M-V_eV": {"adiabatic ionisation energy": 13.81, "adiabatic electron affinity": 0.55}}, {"species": "MeCN", "name": "acetonitrile", "spins": {"MeCN": "singlet", "MeCN⁺": "doublet"}, "in_ωB97M-V_eV": {"adiabatic ionisation energy": 11.86}, "notes": ["No form of MeCN⁻ was found that holds its electron and lies less than 1 eV above MeCN, in ωB97X-D3(BJ) and without zero-point energy."]}], "thresholds": [{"bond dissociation energy at 0 K": "ZrF4(NCMe) → ZrF4 + MeCN", "eV": {"ωB97M-V": 0.76, "PBE0-D3(BJ)": 0.73, "r²SCAN-D4": 0.75, "B2GP-PLYP-D3(BJ)": 0.81, "CCSD(T)": 0.77}, "agreement": "They agree on its sign, and span 0.08 eV (11% of ωB97M-V's).", "of_which_eV": {"zero-point": -0.05, "spin–orbit": 0.0}}, {"dissociative ionisation": "e⁻ + ZrF4(NCMe) → ZrF4⁺ + MeCN + 2 e⁻", "eV": {"ωB97M-V": 14.57, "PBE0-D3(BJ)": 14.37, "r²SCAN-D4": 14.21, "B2GP-PLYP-D3(BJ)": 14.84, "CCSD(T)": 14.9}, "agreement": "They agree on its sign, and span 0.69 eV (5% of ωB97M-V's).", "of_which_eV": {"zero-point": -0.06, "spin–orbit": 0.0}, "dissociation_energy_of_ZrF4(NCMe)⁺_into_these_in_ωB97M-V_eV": 3.54}, {"dissociative ionisation": "e⁻ + ZrF4(NCMe) → ZrF4 + MeCN⁺ + 2 e⁻", "eV": {"ωB97M-V": 12.62, "PBE0-D3(BJ)": 12.51, "r²SCAN-D4": 12.43, "B2GP-PLYP-D3(BJ)": 12.87, "CCSD(T)": 12.91}, "agreement": "They agree on its sign, and span 0.48 eV (4% of ωB97M-V's).", "of_which_eV": {"zero-point": -0.19, "spin–orbit": 0.0}, "dissociation_energy_of_ZrF4(NCMe)⁺_into_these_in_ωB97M-V_eV": 1.6}, {"dissociative attachment": "e⁻ + ZrF4(NCMe) → ZrF4⁻ + MeCN", "eV": {"ωB97M-V": 0.21, "PBE0-D3(BJ)": 0.17, "r²SCAN-D4": 0.18, "B2GP-PLYP-D3(BJ)": 0.26, "CCSD(T)": 0.22}, "agreement": "They agree on its sign, and span 0.09 eV (43% of ωB97M-V's).", "of_which_eV": {"zero-point": -0.09, "spin–orbit": 0.0}, "dissociation_energy_of_ZrF4(NCMe)⁻_into_these_in_ωB97M-V_eV": 0.87}, {"ion pair": "e⁻ + ZrF4(NCMe) → ZrF4⁻ + MeCN⁺ + e⁻", "eV": {"ωB97M-V": 12.07, "PBE0-D3(BJ)": 11.96, "r²SCAN-D4": 11.85, "B2GP-PLYP-D3(BJ)": 12.32, "CCSD(T)": 12.36}, "agreement": "They agree on its sign, and span 0.51 eV (4% of ωB97M-V's).", "of_which_eV": {"zero-point": -0.23, "spin–orbit": 0.0}}]}], "notes": ["In ωB97M-V the lowest dissociative ionisation here is e⁻ + ZrF4(NCMe) → ZrF3(NCMe)⁺ + F + 2 e⁻, at 12.27 eV. It's the lowest in the other methods too.", "In ωB97M-V the lowest dissociative attachment here is e⁻ + ZrF4(NCMe) → ZrF4⁻ + MeCN, at 0.21 eV. It's the lowest in the other methods too."]}, "structures": [{"species": "ZrF4(NCMe)", "spin": "singlet", "in_ωB97X-D3(BJ)": {"parts": [{"part": "Zr", "count": 1, "Hirshfeld_charge_e": 0.9}, {"part": "F", "count": 4, "distances_Å": {"Zr–F": 1.919}, "Hirshfeld_charge_e": -0.29}, {"part": "NCMe", "count": 1, "distances_Å": {"Zr–N": 2.442}, "Hirshfeld_charge_e": 0.25}], "angles_degrees": {"F–Zr–F": [100, 117], "F–Zr–N": [80, 180]}, "zero_point_energy_eV": 1.512, "atoms_Å": "Zr 0.000 0.000 0.000; F -1.643 -0.901 -0.412; F -0.166 1.517 -1.150; F 1.616 -0.762 -0.701; F 0.107 0.892 1.696; C 0.431 -3.967 3.079; C 0.310 -2.828 2.180; N 0.215 -1.934 1.475; H 0.087 -3.680 4.073; H 1.474 -4.280 3.129; H -0.180 -4.790 2.705"}}, {"species": "ZrF4(NCMe)⁺", "spin": "doublet", "⟨S²⟩_in_ωB97M-V": 0.76, "starts_relaxed": {"by the learned potential": 26, "by DFT": 3}, "in_ωB97X-D3(BJ)": {"parts": [{"part": "Zr", "count": 1, "Hirshfeld_charge_e": 1.18, "Hirshfeld_spin": 0.05}, {"part": "F", "count": 3, "distances_Å": {"Zr–F": 1.864}, "Hirshfeld_charge_e": -0.21, "Hirshfeld_spin": 0.01}, {"part": "F", "count": 1, "distances_Å": {"Zr–F": 4.252}, "Hirshfeld_charge_e": 0.04, "Hirshfeld_spin": 0.04}, {"part": "NCMe", "count": 1, "distances_Å": {"Zr–N": 2.227}, "Hirshfeld_charge_e": 0.42, "Hirshfeld_spin": 0.9}], "angles_degrees": {"F–Zr–F": [94, 106, 112, 113, 118], "F–Zr–N": [16, 103, 107, 108]}, "zero_point_energy_eV": 1.536, "atoms_Å": "Zr 0.000 0.000 0.000; F -0.459 -0.651 -1.686; F 1.844 0.137 0.240; F -1.360 3.940 -0.840; F -0.832 -0.927 1.390; C -2.027 3.767 1.435; C -1.385 3.196 0.228; N -0.862 2.047 0.161; H -2.001 3.071 2.272; H -1.497 4.690 1.689; H -3.060 4.015 1.176"}}, {"species": "ZrF4(NCMe)⁻", "spin": "doublet", "⟨S²⟩_in_ωB97M-V": 0.75, "starts_relaxed": {"by the learned potential": 26, "by DFT": 4}, "in_ωB97X-D3(BJ)": {"parts": [{"part": "Zr", "count": 1, "Hirshfeld_charge_e": 0.7, "Hirshfeld_spin": 0.19}, {"part": "F", "count": 3, "distances_Å": {"Zr–F": 1.978}, "Hirshfeld_charge_e": -0.34, "Hirshfeld_spin": 0.01}, {"part": "F", "count": 1, "distances_Å": {"Zr–F": 1.952}, "Hirshfeld_charge_e": -0.32, "Hirshfeld_spin": 0.02}, {"part": "NCMe", "count": 1, "distances_Å": {"Zr–N": 2.354}, "Hirshfeld_charge_e": -0.34, "Hirshfeld_spin": 0.76}], "angles_degrees": {"F–Zr–F": [87, 98, 108, 144], "F–Zr–N": [89, 90, 91, 173]}, "zero_point_energy_eV": 1.457, "atoms_Å": "Zr 0.000 0.000 0.000; F -1.369 -0.999 -1.021; F -0.705 1.641 -0.847; F 1.687 -0.098 -0.977; F 0.300 1.076 1.633; C -1.418 -2.250 2.637; C -0.477 -1.692 1.615; N 0.608 -1.964 1.146; H -1.603 -1.498 3.407; H -1.008 -3.156 3.099; H -2.373 -2.483 2.160"}}], "notes_on_the_results": {"doubts": ["ωB97M-V is 0.45 eV from CCSD(T) for the vertical ionisation energy, so the main value is unsure."]}, "run_times": ["ωB97X-D3(BJ) relaxations of a neutral species, with its vibrations, and its single points in four functionals and with spin–orbit coupling, and its ions at that structure, its Hartree–Fock orbitals and its dipole in small fields, in PySCF, 2 runs (10 to 11 atoms): 684 to 1,545 s each on 8 vCPUs (AMD EPYC).", "CCSD(T) in a quadruple-zeta basis, in PySCF, 11 runs (10 to 11 atoms): 455 to 6,679 s each on 32 vCPUs (AMD EPYC, Intel Xeon).", "search over the ions' shapes, conformers and spins, with the learned potential OrbMol-v2, 4 runs (5 to 11 atoms): 17 to 55 s each on 4 vCPUs (AMD EPYC, Intel Xeon).", "ωB97X-D3(BJ) relaxations of a cation, with its vibrations, and its single points in four functionals and with spin–orbit coupling, in PySCF, 2 runs (10 to 11 atoms): 913 to 1,308 s each on 8 vCPUs (AMD EPYC).", "ωB97X-D3(BJ) relaxations of an anion, with its vibrations, and its single points in four functionals and with spin–orbit coupling, in PySCF, 2 runs (10 to 11 atoms): 808 to 1,621 s each on 8 vCPUs (AMD EPYC, Intel Xeon).", "search over shapes, conformers and spins, with the learned potential OrbMol-v2 (10 atoms): 37 s on 4 vCPUs (AMD EPYC).", "ωB97X-D3(BJ) relaxations of an anion, with its vibrations, and its single points in four functionals and with spin–orbit coupling, in PySCF, 3 runs (1 to 10 atoms): 13 to 886 s each on 4 vCPUs (AMD EPYC).", "ωB97X-D3(BJ) relaxations of a neutral species, with its vibrations, and its single points in four functionals and with spin–orbit coupling, and its ions at that structure, its Hartree–Fock orbitals and its dipole in small fields, in PySCF, 3 runs (1 to 6 atoms): 14 to 419 s each on 4 vCPUs (AMD EPYC).", "CCSD(T) in a quadruple-zeta basis, in PySCF, 5 runs (1 to 6 atoms): 7 to 49 s each on 4 vCPUs (AMD EPYC, Intel Xeon).", "ωB97X-D3(BJ) relaxations of a cation, with its vibrations, and its single points in four functionals and with spin–orbit coupling, in PySCF, 3 runs (1 to 6 atoms): 10 to 886 s each on 4 vCPUs (AMD EPYC).", "CCSD(T) in a quadruple-zeta basis, in PySCF, 5 runs (5 atoms): 117 to 780 s each on 16 vCPUs (AMD EPYC).", "ωB97X-D3(BJ) relaxations of an anion, in PySCF (6 atoms): 135 s on 4 vCPUs (AMD EPYC)."]}